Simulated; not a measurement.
{"property": "adsorption energy", "adsorbate": "HfCp(NMe2)3", "adsorbate_name": "(cyclopentadienyl)tris(dimethylamido)hafnium", "adsorbate_formula": "C11H23HfN3", "surface": "bare Pt(111)", "series": ["Adsorption of compounds of Hf on bare Pt(111), changing the ligands", "Adsorption of HfCp(NMe2)3 on the close-packed faces of bare metals, changing the metal"], "definition": "The energy of the slab with one adsorbate, less those of the relaxed clean slab and the free adsorbate, so that a negative one means binding. It has no zero-point, thermal or spin–orbit term.", "method": "Plane-wave PAW DFT, with a dipole correction and Gaussian smearing of 0.2 eV, extrapolated to none. r²SCAN+rVV10 relaxed the slabs at a cutoff of 570 eV with a Γ-centred 3×3 mesh. rev-vdW-DF2 and vdW-DF2 each relaxed the lowest structure and its references again, with no search of its own (so a looser form may be lower in it) and with the slab scaled to its own lattice, at 510 eV (570 for vdW-DF2). The free adsorbate is in a box, at Γ with 0.01 eV of smearing, relaxed from a conformer that the learned potential OrbMol chose. The DFT code's cutoffs are the middle of a smooth edge, and its single points have its search for lower electronic states. The slab's runs have no spin.", "slab": "The slab was cut from the bulk crystal, with 4 atomic layers. The lowest 2 are held at the bulk's places. Its cell has 64 Pt, and one adsorbate on one side, which is 0.94 per nm².", "search": "The learned potential PET-MAD with D3 and another learned potential proposed poses from 240 starts and 48 further moves. DFT took a few steps in 14 trials, and went on to relax 3. The search was for the whole molecule, and didn't look for its reactions, whose products may lie much lower. A further search with PET-MAD, from 80 more starts, let the molecule's ligands slip on its metal, and DFT's trials include its best whole poses. Starts were put in contact, so a barrier may lie between the gas and a structure here.", "known_errors": "Against 16 measured energies of NH₃ and small organic molecules on Cu, Ag, Au and Pt, r²SCAN+rVV10 failed our check. It missed them by 0.22 eV on average (31% of their mean), always binding too strongly, and changes between like cases by 0.22 eV (42%). The other methods' errors in the energies were 11% in rev-vdW-DF2, 34% in vdW-DF2 and 55% in RPBE (4 cases). None of those adsorbates had Hf. Against the RPA on its own structures, on Cu, Ru, Mo and TiN, r²SCAN+rVV10 bound molecules more strongly by 0.42 eV on average (44%, in 38 cases), and atoms and radicals by 0.45 eV (12%, in 17). rev-vdW-DF2 did so by 21% and 13%. In 70 random cases, two searches that were at least as thorough as this one differed by over 0.05 eV in five (by up to 1.2 eV, or about 50%), and in a sixth only one of them found a minimum with the molecule whole. So a lower structure is missed in a few per cent or more. In 25 cases, 1.3 to 2 times the area moved the energy by 0.02 eV on average (1%), and 0.19 at most. On ten metallic faces two more held layers moved CO's and O's energies by 0.06 eV on average (2%), and by 0.13 at most.", "notes": ["The energies here count from the unsheared slab, with the crystal's own stacking."], "adsorption_energy_eV": {"r²SCAN+rVV10": -3.34, "rev-vdW-DF2": -2.64, "vdW-DF2": -1.59}, "agreement": "The 3 functionals agree on the sign. They span 1.75 eV, or 52% of r²SCAN+rVV10's value.", "log10_of_the_desorption_rate_per_s": {"about": "Only an estimate, which takes the binding energy for the barrier. Its prefactor of 1e16 per second is assumed, and could be off by two or three powers of ten. Each 0.1 eV of error in the energy is about another, and r²SCAN+rVV10 mostly binds too strongly, so the true rate is probably higher, and may lie outside the range. A reaction may come first.", "150 °C": {"r²SCAN+rVV10": -24, "range_over_the_functionals": [-24, -3]}, "300 °C": {"r²SCAN+rVV10": -13, "range_over_the_functionals": [-13, 2]}}, "in_r²SCAN+rVV10": {"geometry": {"about": "A bond here is a distance within 0.4 Å of the sum of two covalent radii, or 0.3 Å with H.", "binding": "3 of its N are each bonded to 1 Pt of the surface.", "bonds_to_the_surface": {"adsorbate N (which had bonds to 2 C and 1 Hf) to surface Pt": {"ang": [2.13, 2.14, 2.14], "bond_index_ICOBI": [0.39, 0.38, 0.38]}}, "height_of_its_lowest_N_over_the_outermost_Pt_ang": 2.4, "its_most_changed_bonds_free_and_adsorbed_ang": {"Hf–N": [[2.036, 2.186], [2.042, 2.19], [2.047, 2.186]], "Hf–C": [[2.559, 2.651], [2.512, 2.588], [2.535, 2.609], [2.554, 2.613]], "C–N": [[1.445, 1.471], [1.445, 1.47], [1.447, 1.471], [1.447, 1.471]]}, "largest_move_in_the_slab_but_for_H_ang": {"Pt": 0.45}, "shortest_distance_to_its_periodic_images_ang": 3.16}, "parts_of_the_energy_eV": {"straining_the_slab": 1.06, "straining_the_adsorbate": 1.93, "between_its_periodic_images_without_the_slab": -0.05, "joining_the_two_in_those_shapes": -6.28}, "rVV10's_term_within_the_whole_eV": -1.5, "bader_charges_e": {"net_on_the_adsorbate's_atoms": 0.63, "at_its_closest_bonds_before_and_after": {"adsorbate N (which had bonds to 2 C and 1 Hf)": [-1.25, -1.11], "surface Pt": [-0.05, 0.04]}}, "dipole_of_the_free_adsorbate_debye": 0.21, "work_function_clean_and_covered_eV": [5.82, 3.37], "d_band_centre_of_the_clean_site_from_the_fermi_level_eV": {"Pt": -2.36}, "other_relaxed_structures": [{"binding": "Its Hf is bonded to 2 Pt of the surface; 2 of its N are each bonded to 1 Pt of the surface.", "closest_bonds": ["adsorbate Hf (which had bonds to 5 C and 3 N) to surface Pt, 2.80 Å", "adsorbate Hf (which had bonds to 5 C and 3 N) to surface Pt, 3.02 Å"], "energy_from_the_same_zero_eV": -3.26}], "structure": {"about": "In Å, from the slab's nearest atom, with z along the outward normal.", "cell_ang": [[11.102, 0.0, 0.0], [-5.551, 9.615, 0.0], [0.0, 0.0, 31.0]], "adsorbate": ["Hf -1.41 0.81 2.48", "C -1.54 -0.44 4.77", "C -0.28 0.18 4.79", "C -0.46 1.57 4.79", "C -1.85 1.82 4.82", "C -2.52 0.58 4.81", "H -1.72 -1.51 4.77", "H 0.67 -0.33 4.82", "H 0.33 2.30 4.81", "H -2.33 2.78 4.89", "H -3.58 0.44 4.88", "C 1.73 0.39 2.43", "N 0.45 -0.26 2.07", "C 0.54 -1.68 2.44", "H 1.94 0.26 3.49", "H 2.55 -0.07 1.86", "H 1.71 1.45 2.18", "H -0.38 -2.20 2.19", "H 1.35 -2.17 1.87", "H 0.76 -1.79 3.50", "C -2.65 3.75 2.44", "N -1.45 2.96 2.10", "C -0.29 3.76 2.52", "H -3.56 3.20 2.23", "H -2.61 4.06 3.49", "H -2.67 4.67 1.83", "H -0.37 4.00 3.58", "H 0.65 3.23 2.31", "H -0.26 4.70 1.95", "C -4.58 0.42 2.43", "N -3.30 -0.23 2.09", "C -3.41 -1.63 2.51", "H -5.39 -0.02 1.82", "H -4.83 0.25 3.48", "H -4.56 1.49 2.21", "H -3.65 -1.68 3.58", "H -2.49 -2.18 2.31", "H -4.21 -2.13 1.95"], "nearest_atoms_of_the_slab": ["Pt 0.00 0.00 0.00", "Pt -2.82 0.00 0.02", "Pt -1.41 2.44 0.03", "Pt -5.59 0.02 -0.46", "Pt -2.81 4.84 -0.45", "Pt 2.77 0.02 -0.46", "Pt 1.37 -2.41 -0.46", "Pt -0.01 4.83 -0.44", "Pt -4.19 -2.40 -0.44", "Pt 1.41 2.45 -0.39", "Pt -1.42 -2.44 -0.38", "Pt -4.24 2.45 -0.40", "Pt 4.14 -2.39 -0.42", "Pt -6.97 2.43 -0.40", "Pt -5.58 4.82 -0.39", "Pt -2.80 -4.79 -0.39"]}}, "as_the_other_functionals_relaxed_it": {"rev-vdW-DF2": {"lattice_longer_by_percent": 0.7, "bond_from_its_N_to_Pt_ang": 2.15}, "vdW-DF2": {"lattice_longer_by_percent": 4.9, "bond_from_its_N_to_Pt_ang": 2.22}}, "orbital_levels_from_the_vacuum_eV": {"about": "An empty level within 1.2 eV of the vacuum is left out.", "r²SCAN+rVV10": {"free_adsorbate": {"highest_filled": -4.55}}}, "runs_below": "They are those on the slab with its adsorbate, and any that ran out of memory. The references' had like inputs, and are left out with their warnings. The first steps were stopped after six on purpose, which the DFT code can call a failure.", "run_times": ["run in the DFT code that needed more memory: 83 s on 8 vCPUs (AMD EPYC).", "relaxations with a learned potential, and not DFT (102 atoms): 38 s on one shared H100.", "search for poses with the learned potential PET-MAD-S 1.6.0 and D3, 2 runs (102 atoms): 1,775 to 1,820 s each on 16 vCPUs (AMD EPYC).", "r²SCAN+rVV10 first steps from several poses in the DFT code, 4 runs (102 atoms): 1,843 to 6,581 s each on 8 vCPUs (Intel Xeon).", "r²SCAN+rVV10 relaxation, 3 runs (102 atoms): 530 to 3,990 s each on 8 vCPUs (AMD EPYC, Intel Xeon).", "r²SCAN+rVV10 single point, 2 runs (102 atoms): 617 to 1,469 s each on 16 vCPUs (Intel Xeon).", "rev-vdW-DF2 relaxation (102 atoms): 1,300 s on 8 vCPUs (AMD EPYC).", "rev-vdW-DF2 single point (102 atoms): 152 s on 16 vCPUs (Intel Xeon).", "vdW-DF2 relaxation (102 atoms): 1,554 s on 8 vCPUs (AMD EPYC).", "vdW-DF2 single point (102 atoms): 297 s on 16 vCPUs (Intel Xeon)."]}